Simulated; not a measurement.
{"formula": "LiInUBr6", "space_group": "P-31c", "property": "refractive index and optical absorption", "method": {"name": "r²SCAN+U by independent particles, moved to HSE06's gap, without excitons, local fields, phonons or spin–orbit coupling", "program": "dft", "known_error": "We have no test on magnets, and in our tests on 54 other crystals with direct gaps over 1.2 eV, it missed the refractive index measured below the gap by 3% on average."}, "notes": ["In a magnet one shift for all transitions is crude, and those within an ion's own shell, which colour many such crystals, are missing. With uranium, spin–orbit coupling could lower the edge by anything from almost nothing to about 1.2 eV, and no value from this spectrum is corrected for that. If p, d or f levels of uranium form a band edge, spin–orbit coupling mixes them, which can brighten a weak or forbidden transition, though not one that parity forbids. r²SCAN+U misplaces the f levels of uranium, so the transitions from or to them are unreliable.", "Spin–orbit coupling, which is left out, splits a partly filled f shell, and may change the gap and this spectrum markedly.", "The onsets share the error of HSE06's gap. We have no test on such magnets, and in our tests on four magnetic dioxides of actinides HSE06 missed the measured gap by 0.3 eV on average.", "The remaining notes are on the crystal's structure and ground state.", "The ground state's moments on uranium are the spins alone, without the orbital moments that spin–orbit coupling brings. The real moments on uranium, and their order, may be quite different, or they may vanish.", "In our tests on UO₂, CeO₂ and CeF₃, the gap in r²SCAN+U was about 1 to 3 eV too narrow (against the measured gaps in Chen and Kaltsoyannis, J. Phys. Chem. C 126, 11426, 2022; Lukens et al., Chemical Science, 2023; and Itoh et al., Journal of Luminescence, 2009).", "With spin–orbit coupling a gap in r²SCAN+U is usually too narrow, so it needn't be nearer the real one than the gap without.", "r²SCAN+U can choose the wrong magnetic order, or give one to a crystal that really has none."], "caution": "The crystal's structure or ground state is in some doubt; see the notes after the results.", "values": {"refractive_index_at_long_wavelengths": 1.93, "electronic_permittivity": 3.71, "refractive_index_at_589_nm": 2.03, "refractive_index_at_589_nm_by_polarisation": {"across c": 2.03, "along c": 2.05}, "birefringence_at_long_wavelengths": 0.012, "birefringence_at_589_nm": 0.02, "abbe_number": null, "onset_of_direct_absorption_at_1_per_μm_eV": 2.37, "onset_above_band_gap_eV": 0.23, "onset_of_direct_absorption_at_10_per_μm_eV": 4.48, "direct_absorption_at_589_nm_per_μm": 0, "efficiency_of_an_ideal_solar_cell_0.5_μm_thick_by_direct_absorption_percent": 12.7}, "structure": {"cell": {"a": 7.138, "c": 14.346}, "sites": [["Li", "2c", "1/3", "2/3", 0.25], ["In", "2b", 0, 0, 0], ["U", "2d", "2/3", "1/3", 0.25], ["Br", "12i", -0.0021, 0.3651, 0.6374]], "relaxed_in": "r²SCAN+U (U = 1 eV on uranium)", "starting_structure": "a calculated one from the Alexandria database"}, "ground_state": {"method": "r²SCAN+U", "program": "dft", "energy_above_hull_meV_per_atom": 56, "magnetic_order": "ferromagnetic", "kind_of_order_is_decided_in_this_method": false}, "notes_on_the_results": {"notes": ["Every transition is moved up by 1.10 eV, which makes the least direct gap 2.26 eV, as in HSE06. The band gap in HSE06 is 2.15 eV, and without phonons nothing is absorbed between the two.", "The transition across r²SCAN+U's least direct gap, at Γ, is weak: its Kane energy 2|p|²/m is 0.08 eV, as a mean over polarisations (0.12 across c and 0.00 along c). That is summed over the 4 transitions within about 0.03 eV of the lowest. The first transition at that point whose mean Kane energy is 1 eV or more lies 2.16 eV higher.", "Up to 9 eV, the mean ε₂, smoothed by 0.1 eV, has peaks of 0.84 at 2.7 eV, 0.80 at 4.0 eV, 3.8 at 5.3 eV and 4.4 at 6.7 eV.", "The mean index rises by 0.1553 from 656 to 486 nm, for an Abbe number of 6.7, which doesn't count, since the crystal absorbs at or near those wavelengths.", "Sunlight (AM1.5G) offers 11.6 mA/cm² above the band gap of 2.15 eV, of which a film 500 nm thick on a mirror, with no reflection at its front, absorbs 7.5 by direct transitions. With only the radiative loss of a perfect absorber with that gap, a film's efficiency would be 12.7%.", "The remaining notes are on the crystal's structure and ground state.", "The magnetic order is undecided, since the lowest states are too close to rank with confidence. The spins lie 7.1 Å or more apart and hardly couple, so they would be paramagnetic at all but the lowest temperatures.", "The gap depends on the order: in r²SCAN+U and on the same k-points, another state, with opposed spins and no net moment, has a gap that is 0.09 eV wider."]}, "run_times": {"this_property": ["HSE06 single point with band energies (18 atoms, 12 k-points, bands at 3 k-points, spin-polarised): 4.2 min on 16 vCPUs (Intel Xeon).", "HSE06 single point with band energies (18 atoms, 12 k-points, bands at 3 k-points, spin-polarised): 5.3 min on 32 vCPUs (Intel Xeon).", "PBEsol+U single point, 2 runs (18 atoms, 4 k-points, spin-polarised): 10 to 15 s each on 4 vCPUs (Intel Xeon).", "PBEsol+U search for the lowest filling of the orbitals (18 atoms, 4 k-points, spin-polarised, light settings): 33 s on 4 vCPUs (Intel Xeon).", "r²SCAN+U single point with independent-particle optics, 2 runs (18 atoms, 75 k-points, spin-polarised): 25 s (1 k-point for the optics, 55 empty bands) and 3.6 min (132 empty bands, k·p interpolation between the k-points) on 16 vCPUs (AMD EPYC).", "Together these used 5.1 vCPU-hours."]}}